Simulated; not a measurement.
{"formula": "Na2Gd2MgSi4O12F2", "space_group": "P2_1/c", "property": "relaxed structure and formation energy", "method": {"name": "r²SCAN", "program": "dft", "known_error": "On oxides and halides in our tests, it missed measured formation enthalpies by 0.07 eV per atom and volumes by 1% on average. Its competing phases and elements may have used any of our builds. Put on one zero, their energies agreed within 0.13 meV per atom in nine of ten, but about one magnetic run in fifty ended in another state."}, "notes": ["A learned potential took the relaxation's first steps, and DFT finished it. No distortion of lower symmetry was looked for, except any that an order of spins or orbitals brings, so the crystal may be unstable against one.", "The hull is built from a list of measured and predicted phases of these elements, in the same method. Most of those were relaxed by a learned potential and then loosely by DFT, which in a few left the potential's cell as it was.", "A label such as Si1 counts that element's sites, in the structure's order.", "Our list of phases has no other structure of this formula, so none was compared.", "The gap in r²SCAN is typically 20 to 30% too narrow, by our tests.", "r²SCAN can choose the wrong magnetic order, or give one to a crystal that really has none."], "caution": "Some of these results are doubtful; see the notes after them.", "values": {"formation_energy_eV_per_atom": -3.248, "energy_above_hull_meV_per_atom": 0, "cohesive_energy_eV_per_atom": 6.14, "band_gap_eV": 5.18, "gap_is_direct": true, "least_direct_gap_eV": 5.18, "density_g_per_cm3": 4.34, "volume_Å3_per_atom": 12.09, "magnetic_order": "antiferromagnetic", "kind_of_order_is_decided_in_this_method": false, "net_moment_μB_per_formula_unit": 0.0, "dimensions_of_bonding": 3, "is_polar": false, "nearest_neighbours_Å": {"Si–O": 1.6, "Mg–F": 1.97, "Gd–O": 2.27, "Na–F": 2.31}, "neighbours": {"Na": "1 F at 2.31 Å and 6 O at 2.39 to 2.94 Å [1 more O at 3.30 Å]", "Gd": "6 O (5 at 2.27 to 2.39 and 1 at 2.87 Å) and 2 F at 2.46 and 2.47 Å", "Mg": "2 F at 1.97 Å and 4 O (2 at 2.07 and 2 at 2.08 Å) [MgF₂O₄ octahedron, angles 86 to 94°]", "Si1 and Si2": "4 O at 1.60 to 1.68 Å [SiO₄ tetrahedron, angles 103 to 116°]", "O1": "2 Si at 1.67 and 1.68 Å (125° apart), 1 Na at 2.69 Å and 1 Gd at 2.87 Å", "O2": "1 Si at 1.61 Å, 1 Mg at 2.07 Å and 1 Gd at 2.27 Å", "O3": "2 Si at 1.64 and 1.65 Å (133° apart) and 2 Na at 2.52 and 2.94 Å", "O4": "1 Si at 1.61 Å, 1 Mg at 2.08 Å, 1 Gd at 2.34 Å and 1 Na at 2.55 Å", "O5": "1 Si at 1.60 Å, 1 Gd at 2.31 Å and 2 Na at 2.39 and 2.51 Å", "O6": "1 Si at 1.62 Å and 2 Gd at 2.28 and 2.39 Å", "F": "1 Mg at 1.97 Å, 1 Na at 2.31 Å and 2 Gd at 2.46 and 2.47 Å"}, "shortest_distances_of_other_pairs_Å": {"Si–Si": 2.97, "Na–Si": 3.24, "Mg–Si": 3.24, "Gd–Si": 3.26, "Gd–Mg": 3.28, "Na–Gd": 3.36, "Gd–Gd": 3.65, "Na–Na": 3.91, "Na–Mg": 3.99}, "lowest_mixture_of_other_formulas": [{"formula": "NaMg3Si4O11F", "space_group": "C2", "share_of_atoms": 0.29, "formation_energy_eV_per_atom": -3.066, "structure_is_from": "the Materials Project"}, {"formula": "Na3GdSi6O15", "space_group": "C2/m", "share_of_atoms": 0.228, "formation_energy_eV_per_atom": -2.963, "structure_is_by_analogy": true}, {"formula": "Gd2Si2O7", "space_group": "Pnma", "share_of_atoms": 0.211, "formation_energy_eV_per_atom": -3.442, "structure_is_from": "the Materials Project"}, {"formula": "Na5Gd4Si4O16F", "space_group": "I-4", "share_of_atoms": 0.17, "formation_energy_eV_per_atom": -3.153, "structure_is_from": "the Materials Project"}, {"formula": "NaGdF4", "space_group": "P3", "share_of_atoms": 0.1, "formation_energy_eV_per_atom": -3.957, "structure_is_by_analogy": true}], "energy_above_that_mixture_meV_per_atom": -22}, "measured": ["Measured at an unlisted temperature: a = 5.178 Å, b = 7.510 Å, c = 14.381 Å and β = 90.22° (Maisonneuve and Leblanc, Canadian Mineralogist 36, 1039, 1998; COD 1000504). The relaxed volume is 0.6% smaller. In the measured cell, the relaxed fractional coordinates put every atom within 0.04 Å of its measured place.", "Measured: volume 12.16 Å³/atom (diffraction)."], "structure": {"cell": {"a": 5.164, "b": 7.498, "c": 14.364, "beta": 90.23}, "sites": [["Na", "4e", 0.5009, 0.0392, 0.7886], ["Gd", "4e", 0.4855, 0.2291, 0.5428], ["Mg", "2a", 0, 0, 0], ["Si", "4e", 0.0241, 0.7402, 0.814], ["Si", "4e", 0.0373, 0.6291, 0.1148], ["O", "4e", 0.1398, 0.5409, 0.8466], ["O", "4e", 0.1383, 0.238, 0.9463], ["O", "4e", 0.1465, 0.7284, 0.2098], ["O", "4e", 0.1652, 0.6257, 0.3856], ["O", "4e", 0.2856, 0.2426, 0.6865], ["O", "4e", 0.2869, 0.5566, 0.0585], ["F", "4e", 0.3371, 0.5388, 0.5615]], "relaxed_in": "r²SCAN", "before_relaxation": {"source": "a measured one from the Crystallography Open Database", "space_group": "P2_1/c", "cell": {"a": 5.178, "b": 7.51, "c": 14.381, "beta": 90.22}, "sites": [["Na", "4e", 0.496, 0.043, 0.7894], ["Gd", "4e", 0.4863, 0.2288, 0.5429], ["Mg", "2a", 0, 0, 0], ["Si", "4e", 0.0231, 0.7407, 0.814], ["Si", "4e", 0.037, 0.6282, 0.1149], ["O", "4e", 0.139, 0.5418, 0.8471], ["O", "4e", 0.1398, 0.2398, 0.9465], ["O", "4e", 0.1443, 0.7274, 0.2098], ["O", "4e", 0.1636, 0.6267, 0.3853], ["O", "4e", 0.2848, 0.2423, 0.6863], ["O", "4e", 0.2868, 0.5567, 0.0595], ["F", "4e", 0.3366, 0.5393, 0.561]]}}, "notes_on_the_results": {"notes": ["The lowest orders that were compared lie within 1 meV per magnetic atom of each other, so in this method the crystal would order only below about 10 K, if at all, unless other pairs of spins couple more strongly.", "Through its 6 O and 1 F, Na shares a face with 1 Gd, edges with 2 Na, 1 Gd and 2 Si, and corners with 1 Gd, 2 Mg and 5 Si. Through its 6 O and 2 F, Gd shares a face with 1 Na, edges with 1 Na, 2 Gd, 2 Mg and 1 Si, and corners with 1 Na and 5 Si. Through its 4 O and 2 F, Mg shares edges with 4 Gd, and corners with 4 Na and 4 Si. Through its 4 O, Si1 shares edges with 2 Na and 1 Gd, and corners with 2 Na, 1 Gd, 1 Mg and 2 Si (Si–O–Si 125 to 133°). Through its 4 O, Si2 shares corners with 3 Na, 4 Gd, 1 Mg and 2 Si (Si–O–Si 125 to 133°).", "The formation energy is relative to bcc Na, ferromagnetic hcp Gd, hcp Mg, diamond Si, O₂ molecules and F₂ molecules.", "The relaxed crystal is itself among the listed phases, one from the Materials Project, and the Materials Project or the COD lists a sample in its space group.", "The magnetic order is undecided, since the lowest states are too close to rank with confidence.", "The band gap is direct, at Γ. The conduction bands are as low at the zone-boundary point k = (0.5, 0.5, −0.5), to within 0.01 eV. Here k is in the reciprocal axes of the conventional cell."]}, "run_times": {"relaxation_and_ground_state": ["The learned potential PET-OMat, first guess at the structure, which DFT may not use (46 atoms): 11 s on 4 vCPUs (AMD EPYC).", "r²SCAN single point, 20 runs (spin-polarised): from 14 s (46 atoms, 24 k-points, light settings) to 93 s (46 atoms, 72 k-points) on 16 vCPUs (AMD EPYC), summing to 9.3 min.", "r²SCAN relaxation (46 atoms, 24 k-points, spin-polarised, 6 steps): 41 s on 16 vCPUs (AMD EPYC).", "r²SCAN single point with band energies, 2 runs (46 atoms, 72 k-points, spin-polarised): 2.1 min (bands at 30 k-points) and 2.2 min (bands at 51 k-points) on 16 vCPUs (AMD EPYC).", "Together these used 3.8 vCPU-hours."]}}